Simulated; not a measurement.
{"formula": "KTaP2O6(P2O7)", "space_group": "P2_12_12_1", "property": "pair of antisites", "of": {"defect": "K and Ta on each other's sites", "charge": 0}, "method": {"name": "r²SCAN supercell, relaxed in a fixed cell", "program": "dft", "known_error": "It wasn't checked against measurement; in our tests larger cells changed it by up to 0.52 eV, and may change it by more where the two atoms aren't neighbours or leave their sites."}, "notes": ["Only the neutral defect was calculated, though in a crystal with a gap a charged one may cost less.", "The values leave out spin–orbit coupling.", "The remaining notes are on the crystal's structure and ground state.", "In a wide-gap oxide of Ti, V, Nb, Ta, Mo or W, the gap in r²SCAN is typically 0 to 15% below the measured edge of absorption, by our tests.", "With spin–orbit coupling a gap in r²SCAN is usually too narrow, so it needn't be nearer the real one than the gap without."], "caution": "Some of these results are doubtful; see the notes after them.", "values": {"energy_to_exchange_two_nearby_atoms_eV": null}, "structure": {"cell": {"a": 7.072, "b": 8.453, "c": 17.972}, "sites": [["K", "4a", 0.2402, 0.2006, 0.024], ["Ta", "4a", 0.2273, 0.7812, 0.7906], ["P", "4a", 0.0587, 0.7868, 0.073], ["P", "4a", 0.0803, 0.3921, 0.5729], ["P", "4a", 0.0992, 0.8418, 0.3207], ["P", "4a", 0.0984, 0.4005, 0.8344], ["O", "4a", 0.0083, 0.2688, 0.5119], ["O", "4a", 0.0052, 0.8328, 0.8542], ["O", "4a", 0.042, 0.557, 0.5543], ["O", "4a", 0.0523, 0.8414, 0.4], ["O", "4a", 0.0683, 0.3005, 0.2317], ["O", "4a", 0.0833, 0.8321, 0.7022], ["O", "4a", 0.0989, 0.399, 0.9158], ["O", "4a", 0.1168, 0.2394, 0.3828], ["O", "4a", 0.1346, 0.563, 0.7976], ["O", "4a", 0.15, 0.9361, 0.0919], ["O", "4a", 0.185, 0.9974, 0.2905], ["O", "4a", 0.1978, 0.6384, 0.0787], ["O", "4a", 0.2436, 0.7075, 0.2961]], "relaxed_in": "r²SCAN", "starting_structure": "a calculated one from the Materials Project"}, "ground_state": {"method": "r²SCAN", "program": "dft", "energy_above_hull_meV_per_atom": 0, "magnetic_order": "none"}, "notes_on_the_results": {"notes": ["Its energy isn't settled. Of the 88 atoms over 5.1 Å away, it moves 10 by more than the 0.5 Å that is allowed. The largest such move is O's 1.08 Å, so the supercell may be too small for it, or the crystal unstable. In a supercell of 152 atoms that repeats every 11.0 Å, the calculation gave 7.28 eV for the exchange of K–Ta (5.49 Å). A lone swap's energy in this crystal may be very different, so nothing here counts as a value. A learned potential (PET-OMat) gave DFT its first guess.", "The remaining notes are on the crystal's structure and ground state.", "The ground state's band edges weren't searched for again with spin–orbit coupling, so its gap with that may be too wide."]}, "run_times": {"this_property": ["Choice of a supercell: 2 s on 16 vCPUs (AMD EPYC).", "The learned potential PET-OMat, relaxations of a supercell with an antisite pair (152 atoms, 2 defect positions): 11 min on 16 vCPUs (AMD EPYC).", "r²SCAN relaxation in a fixed cell, 3 runs (152 atoms, 4 k-points): from 68 s (12 steps) to 2.9 min (15 steps) on 16 vCPUs (AMD EPYC), summing to 6.5 min.", "r²SCAN single point, 6 runs: from 25 s (76 atoms, 16 k-points) to 2.2 min (152 atoms, 4 k-points, spin-polarised) on 16 vCPUs, summing to 6.6 min.", "Together these used 6.4 vCPU-hours.", "Its runs, timed or not, include those on the perfect crystal."]}}